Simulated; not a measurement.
{"formula": "Ca3Ni8Zn", "space_group": "R3m", "property": "relaxed structure and formation energy", "method": {"name": "r²SCAN", "program": "dft", "known_error": "On magnetic metals in our tests, it missed measured formation enthalpies by 0.08 eV per atom and volumes by 2% on average. Its competing phases and elements may have used any of our builds. Put on one zero, their energies agreed within 0.13 meV per atom in nine of ten, but about one magnetic run in fifty ended in another state."}, "notes": ["A learned potential took the relaxation's first steps, and DFT finished it. No distortion of lower symmetry was looked for, except any that an order of spins or orbitals brings, so the crystal may be unstable against one.", "The hull is built from a list of measured and predicted phases of these elements, in the same method. Most of those were relaxed by a learned potential and then loosely by DFT, which in a few left the potential's cell as it was.", "In our tests the cohesive energies of 22 transition metals missed by 0.4 eV per atom on average, and a compound carries its elements' errors in proportion.", "The states at the Fermi level are averaged over about 0.1 eV.", "A label such as Ca1 counts that element's sites, in the structure's order.", "The formation energy is relative to fcc Ca, ferromagnetic fcc Ni and hcp Zn.", "Our list of phases has no other structure of this formula, so none was compared."], "caution": "Some of these results are doubtful; see the notes after them.", "structure": {"cell": {"a": 4.932, "c": 24.246}, "sites": [["Ca", "3a", 0, 0, 0], ["Ca", "3a", 0, 0, 0.1278], ["Ca", "3a", 0, 0, 0.5082], ["Ni", "3a", 0, 0, 0.3149], ["Ni", "3a", 0, 0, 0.8157], ["Ni", "9b", 0.1656, 0.8344, 0.9017], ["Ni", "9b", 0.1699, 0.8301, 0.396], ["Zn", "3a", 0, 0, 0.6302]], "relaxed_in": "r²SCAN", "before_relaxation": {"source": "a calculated one from the Alexandria database", "space_group": "R3m", "cell": {"a": 4.992, "c": 24.439}, "sites": [["Ca", "3a", 0, 0, 0], ["Ca", "3a", 0, 0, 0.1276], ["Ca", "3a", 0, 0, 0.5081], ["Ni", "3a", 0, 0, 0.3151], ["Ni", "3a", 0, 0, 0.8158], ["Ni", "9b", 0.1659, 0.8341, 0.9014], ["Ni", "9b", 0.1694, 0.8306, 0.3964], ["Zn", "3a", 0, 0, 0.6301]]}}, "values": {"formation_energy_eV_per_atom": -0.11, "energy_above_hull_meV_per_atom": 45, "cohesive_energy_eV_per_atom": 3.86, "band_gap_eV": 0.0, "states_at_fermi_level_per_eV_per_atom": 0.69, "unenhanced_sommerfeld_coefficient_mJ_per_K2_per_mol_of_atoms": 1.62, "density_g_per_cm3": 6.39, "volume_Å3_per_atom": 14.19, "magnetic_order": "ferromagnetic", "kind_of_order_is_decided_in_this_method": false, "net_moment_μB_per_formula_unit": 1.88, "dimensions_of_bonding": 3, "is_polar": true, "nearest_neighbours_Å": {"Ni–Ni": 2.41, "Ca–Ni": 2.77, "Ni–Zn": 2.78}, "neighbours": {"Ca1": "12 Ni (3 at 2.77, 3 at 2.88 and 6 at 2.90 Å), 3 Zn at 2.98 Å and 1 Ca at 3.10 Å", "Ca2": "12 Ni (3 at 2.89, 6 at 2.93 and 3 at 2.97 Å) and 4 Ca (3 at 3.07 and 1 at 3.10 Å)", "Ca3": "12 Ni (6 at 2.87, 3 at 2.92 and 3 at 3.08 Å), 1 Zn at 2.96 Å and 3 Ca at 3.07 Å", "Ni1": "6 Ni (3 at 2.41 and 3 at 2.44 Å), 3 Zn at 2.88 Å and 3 Ca at 2.88 Å [icosahedron]", "Ni2": "6 Ni at 2.52 Å and 6 Ca (3 at 2.89 and 3 at 2.92 Å) [icosahedron]", "Ni3": "6 Ni at 2.41 to 2.52 Å, 4 Ca (1 at 2.77, 2 at 2.87 and 1 at 2.97 Å) and 2 Zn at 2.89 Å [icosahedron]", "Ni4": "6 Ni at 2.42 to 2.52 Å, 1 Zn at 2.78 Å and 5 Ca (2 at 2.90, 2 at 2.93 and 1 at 3.08 Å) [icosahedron]", "Zn": "12 Ni (3 at 2.78, 3 at 2.88 and 6 at 2.89 Å) and 4 Ca (1 at 2.96 and 3 at 2.98 Å)"}, "lowest_mixture_of_other_formulas": [{"formula": "CaNi3", "space_group": "R-3m", "share_of_atoms": 0.5, "formation_energy_eV_per_atom": -0.115, "structure_is_from": "the Materials Project"}, {"formula": "Ca3Ni7Zn2", "space_group": "R-3m", "share_of_atoms": 0.5, "formation_energy_eV_per_atom": -0.195, "structure_is_from": "Alexandria"}], "energy_above_that_mixture_meV_per_atom": 45}, "notes_on_the_results": {"notes": ["The relaxed crystal is itself among the listed phases, one from Alexandria.", "The magnetic order is undecided, since the lowest states are too close to rank with confidence. DFT often gives a metal weak moments that the real one lacks, so this one's may not be real."]}, "run_times": {"relaxation_and_ground_state": ["The learned potential PET-OMat, first guess at the structure, which DFT may not use (12 atoms): 10 s on 4 vCPUs (AMD EPYC).", "r²SCAN single point, 9 runs (12 atoms): from 16 s (256 k-points, light settings) to 45 s (256 k-points, spin-polarised, light settings) on 4 vCPUs (AMD EPYC), summing to 4.9 min.", "r²SCAN single point, 36 runs (spin-polarised): from 16 s (12 atoms, 256 k-points, light settings) to 42 s (24 atoms, 128 k-points, light settings) on 16 vCPUs, summing to 15 min.", "r²SCAN relaxation (12 atoms, 256 k-points, spin-polarised, 5 steps): 32 s on 16 vCPUs (AMD EPYC).", "r²SCAN single point (12 atoms, 256 k-points, spin-polarised, light settings): 5.5 min on 4 vCPUs (AMD EPYC).", "r²SCAN single point, 8 runs (12 atoms, 256 k-points, spin-polarised, light settings): 4.4 to 12 min each on 16 vCPUs (AMD EPYC), summing to 50 min.", "r²SCAN single point with band energies (12 atoms, 512 k-points, bands at 150 k-points, spin-polarised): 41 s on 16 vCPUs (AMD EPYC).", "Together these used 19 vCPU-hours."]}}